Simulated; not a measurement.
{"formula": "Cu2NiO2", "space_group": "C2/c", "property": "infrared spectrum", "method": {"name": "r²SCAN+U (U = 2.4 eV on Ni), from the harmonic vibrations at Γ and the Born charges, with those charges from Berry phases, and with the electronic permittivity in PBEsol+U (U = 6.2 eV on Ni)", "program": "dft", "known_error": "In our tests of r²SCAN on 200 measured infrared and Raman lines of 41 crystals, half of the frequencies were within 1.6% and nine in ten within 7%, soft ones worst, but no intensity was compared with a measurement; none of those tests was on a magnet."}, "notes": ["By symmetry, the optical modes are 4Ag + 5Bg, seen in Raman spectra alone; and 9Au + 9Bu, seen in infrared spectra alone.", "Only a few kinds of bond are examined in naming a mode's motion, so it may also stretch others.", "The lines are at their harmonic, transverse frequencies. Stability away from Γ wasn't calculated. Intensities are areas, averaged over directions and for a mole of the formula as it's written. A relative one has the largest as 100, and is null where symmetry forbids the line. Brackets give the direction of the field that is absorbed. Only the main shares of the kinetic energy are given.", "The remaining notes are on the crystal's structure and ground state.", "r²SCAN binds monovalent Cu in oxides too weakly against divalent Cu and the metal, by about 0.1 eV for each Cu atom in our test against measurement. So it makes Cu₂O unstable against CuO and Cu, though the real one is stable.", "In our tests on oxides of divalent Mn or Ni, the gap in r²SCAN with a U was mostly too narrow, by up to 1.8 eV.", "r²SCAN+U can choose the wrong magnetic order, or give one to a crystal that really has none."], "caution": "Some of these results are doubtful; see the notes after them.", "values": {"infrared_active_lines": 18, "strongest_line_cm-1": 628, "its_intensity_km_per_mol": 601, "total_intensity_km_per_mol": 1631, "highest_polar_longitudinal_frequency_cm-1": 676, "lines": [{"frequency_cm-1": 73, "symmetry": "Bu (⊥ b)", "relative_intensity": 0, "raman_active": false, "kinetic_energy": "Cu 85%"}, {"frequency_cm-1": 94, "symmetry": "Au (∥ b)", "relative_intensity": 0, "raman_active": false, "kinetic_energy": "Cu 82%"}, {"frequency_cm-1": 102, "symmetry": "Au (∥ b)", "relative_intensity": 0, "raman_active": false, "kinetic_energy": "Cu 99%"}, {"frequency_cm-1": 111, "symmetry": "Bu (⊥ b)", "relative_intensity": 0, "raman_active": false, "kinetic_energy": "Cu 96%"}, {"frequency_cm-1": 127, "symmetry": "Au (∥ b)", "relative_intensity": 0, "raman_active": false, "kinetic_energy": "Cu 83%"}, {"frequency_cm-1": 134, "symmetry": "Bu (⊥ b)", "relative_intensity": 0, "raman_active": false, "kinetic_energy": "Cu 76%, Ni 20%"}, {"frequency_cm-1": 140, "symmetry": "Bu (⊥ b)", "relative_intensity": 2, "raman_active": false, "kinetic_energy": "Cu 58%, Ni 28%"}, {"frequency_cm-1": 146, "symmetry": "Bu (⊥ b)", "relative_intensity": 0, "raman_active": false, "kinetic_energy": "Cu 76%"}, {"frequency_cm-1": 147, "symmetry": "Bg", "relative_intensity": null, "raman_active": true, "kinetic_energy": "Ni 83%, O 17%"}, {"frequency_cm-1": 155, "symmetry": "Au (∥ b)", "relative_intensity": 1, "raman_active": false, "kinetic_energy": "Cu 71%, O 15%"}, {"frequency_cm-1": 161, "symmetry": "Au (∥ b)", "relative_intensity": 0, "raman_active": false, "kinetic_energy": "Cu 96%"}, {"frequency_cm-1": 168, "symmetry": "Ag", "relative_intensity": null, "raman_active": true, "kinetic_energy": "Ni 90%"}, {"frequency_cm-1": 245, "symmetry": "Au (∥ b)", "relative_intensity": 2, "raman_active": false, "kinetic_energy": "Cu 64%, Ni 22%"}, {"frequency_cm-1": 283, "symmetry": "Bg", "relative_intensity": null, "raman_active": true, "kinetic_energy": "Ni 93%"}, {"frequency_cm-1": 309, "symmetry": "Bu (⊥ b)", "relative_intensity": 9, "raman_active": false, "kinetic_energy": "Ni 49%, Cu 43%"}, {"frequency_cm-1": 359, "symmetry": "Ag", "relative_intensity": null, "raman_active": true, "kinetic_energy": "O 91%", "motion": "stretches Ni–O"}, {"frequency_cm-1": 392, "symmetry": "Bg", "relative_intensity": null, "raman_active": true, "kinetic_energy": "O 83%, Ni 17%", "motion": "stretches Ni–O"}, {"frequency_cm-1": 429, "symmetry": "Bu (⊥ b)", "relative_intensity": 45, "raman_active": false, "kinetic_energy": "O 74%, Ni 20%", "motion": "stretches Ni–O"}, {"frequency_cm-1": 449, "symmetry": "Au (∥ b)", "relative_intensity": 20, "raman_active": false, "kinetic_energy": "O 88%", "motion": "stretches Ni–O"}, {"frequency_cm-1": 495, "symmetry": "Bg", "relative_intensity": null, "raman_active": true, "kinetic_energy": "O 100%", "motion": "stretches Cu–O"}, {"frequency_cm-1": 520, "symmetry": "Ag", "relative_intensity": null, "raman_active": true, "kinetic_energy": "O 100%", "motion": "stretches Cu–O"}, {"frequency_cm-1": 593, "symmetry": "Au (∥ b)", "relative_intensity": 15, "raman_active": false, "kinetic_energy": "O 76%, Cu 24%", "motion": "stretches Cu–O"}, {"frequency_cm-1": 593, "symmetry": "Bu (⊥ b)", "relative_intensity": 51, "raman_active": false, "kinetic_energy": "O 75%, Cu 25%", "motion": "stretches Cu–O"}, {"frequency_cm-1": 613, "symmetry": "Ag", "relative_intensity": null, "raman_active": true, "kinetic_energy": "O 100%", "motion": "stretches Ni–O and Cu–O"}, {"frequency_cm-1": 621, "symmetry": "Bg", "relative_intensity": null, "raman_active": true, "kinetic_energy": "O 94%", "motion": "stretches Ni–O and Cu–O"}, {"frequency_cm-1": 628, "symmetry": "Bu (⊥ b)", "relative_intensity": 100, "raman_active": false, "kinetic_energy": "O 78%, Cu 17%", "motion": "stretches Cu–O and Ni–O"}, {"frequency_cm-1": 635, "symmetry": "Au (∥ b)", "relative_intensity": 24, "raman_active": false, "kinetic_energy": "O 82%, Cu 18%", "motion": "stretches Cu–O"}]}, "structure": {"cell": {"a": 7.526, "b": 8.29, "c": 5.3, "beta": 130.69}, "sites": [["Cu", "4a", 0, 0, 0], ["Cu", "4c", 0.25, 0.25, 0], ["Ni", "4e", 0, 0.4294, 0.25], ["O", "8f", 0.1989, 0.4183, 0.7332]], "relaxed_in": "r²SCAN+U (U = 2.4 eV on Ni)", "starting_structure": "a calculated one from the Alexandria database"}, "ground_state": {"method": "r²SCAN+U", "program": "dft", "energy_above_hull_meV_per_atom": 168, "magnetic_order": "antiferromagnetic"}, "notes_on_the_results": {"notes": ["HSE06 gave no electronic permittivity. The response to a field didn't converge with the k-points of our usual mesh, and no finer one was run. So PBEsol stood in for HSE06, with a U of 6.2 eV on Ni. In our tests PBEsol+U's value was 8 to 34% above HSE06's in seven magnets, and 81% in one with a narrow gap, so it doesn't compare well with another crystal's in HSE06.", "The Born charges, as means over directions and each element's atoms, are 0.74 for Cu, 2.20 for Ni and −1.84 for O. A line's dipole needn't follow from the mean Born charges, since their principal values run from 0.03 to 1.51 for Cu, from 1.63 to 2.87 for Ni and from −2.25 to −1.34 for O.", "The remaining notes are on the crystal's structure and ground state.", "Another structure of this formula, one built by analogy with a form of Ag₂NiO₂, in space group R-3m, lies 8 meV per atom below the crystal."]}, "run_times": {"this_property": ["r²SCAN+U finite-difference Γ-point phonons with their ground state (20 atoms, 90 k-points, spin-polarised): 51 min on 16 vCPUs (Intel Xeon).", "r²SCAN+U single point with Berry-phase polarisation, 14 runs (20 atoms, 245 k-points, spin-polarised): 4.6 to 11 min each on 16 vCPUs, summing to 93 min.", "r²SCAN+U single point with Berry-phase polarisation, 2 runs (20 atoms, 245 k-points, spin-polarised): 55 to 58 s each on one H100 GPU.", "HSE06 single point (20 atoms, 36 k-points, spin-polarised): 1.7 min on 16 vCPUs (AMD EPYC).", "HSE06 DFPT permittivity and Born charges with their ground state (20 atoms, 36 k-points, spin-polarised): 79 min on 32 vCPUs (Intel Xeon).", "PBEsol+U single point, 2 runs (20 atoms, spin-polarised): 22 s (36 k-points) and 44 s (150 k-points) on 4 vCPUs (Intel Xeon).", "PBEsol+U single point with band energies (20 atoms, 150 k-points, bands at 173 k-points, spin-polarised): 4 s on one H100 GPU.", "PBEsol+U single point with band energies, 2 runs (20 atoms, 150 k-points, spin-polarised): 66 s (bands at 19 k-points) and 1.8 min (bands at 9 k-points) on 4 vCPUs (Intel Xeon).", "PBEsol+U DFPT permittivity and Born charges with their ground state (20 atoms, 150 k-points, 600-point k-mesh for the field's response in a reduced basis, spin-polarised): 10 min on 32 vCPUs (AMD EPYC).", "Together these used 87 vCPU-hours and 2.0 min of an H100."]}}